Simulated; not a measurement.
{"material": "AlN with Si on 8.33% of the cation sites and C on 8.33% of the anion sites, stress-free", "wanted": "its permittivity, stiffness and piezoelectric constants", "series": ["AlN with n Si on cation sites and n C on anion sites, in a cell of 48 formula units, stress-free: the number n changes", "Wurtzites with 4 Si on cation sites and 4 C on anion sites, in a cell of 48 formula units, stress-free: the host changes", "AlN with 4 X on cation sites and 4 C on anion sites, in a cell of 48 formula units, stress-free: the element X changes"], "method": "Plane-wave PAW DFT in our DFT code, at 0 K, in a neutral periodic cell of 48 formula units, Al44Si4C4N44, with a smooth cutoff centred at 570 eV (510 in HSE06). Structures were searched with the learned potential PET-MAD, and relaxed on the forces of r²SCAN+rVV10. The cations are in one fixed quasi-random arrangement. Vacancies and guest anions are on the lowest sites that a search of the stress-free phase found. The cell's a and c are relaxed, and it keeps its hexagonal shape. Values in r²SCAN, PBEsol, LDA and HSE06 are each relaxed again in that functional, on its own lattice. Gaps are between the last filled and the first empty level on four k-points that include Γ, after a search for lower electronic states. Optical permittivities and Born charges are by perturbation theory, on k-points that our DFT code refines. The ions' harmonic response, the stiffness and the Berry phases are by finite differences on the k-point (¼, ¼, ¼), and in HSE06 on those four points.", "definitions": "Permittivities are relative and at fixed strain, stiffnesses are at fixed field, and piezoelectric constants are the proper ones. All are those of one domain, with no part from moving walls, hopping defects or a change of phase. Axis 3 is c, from a cation to the anion that it bonds along c, and the tensors are averaged about it. d33f = e33/C33 and e31f = e31 − e33·C13/C33 are a clamped film's, kt² = e33²/(e33² + ε₀·ε33·C33), and the sound speed is the longitudinal one at open circuit. The effective polar frequency is that at which one vibration with all the Born charges' strength would give the ions' part of the permittivity. The shifts are means along axis 3, for a field or a strain along it, and linearity is tested only there. Coordinations are Hoppe's effective ones.", "known_errors": ["Mean errors of r²SCAN+rVV10 against measurements at room temperature, with marks that were set beforehand: undoped wurtzites' stiffness, 5% on 15 values (mark 10%); undoped wurtzites' piezoelectric constants, 17% on 6 values (mark 20%); undoped wurtzites' static permittivity, 8% on 5 values (mark 15%); AlScN's stiffness, 5% on 14 values (mark 10%) and 8% on 6 changes with doping (mark 50%); AlScN's piezoelectric constants e, 10% on 11 values (mark 20%) and 22% on 2 changes with doping (mark 50%); AlScN's piezoelectric constants d, 13% on 7 values (mark 30%); d33 in wurtzite alloys other than AlScN, 57% on 4 values (mark 30%), which misses; their gain in d33, 37% on 6 changes with doping (mark 50%); AlN alloys' coupling, 36% on 7 values (mark 30%) and 65% on 2 changes with doping (mark 50%), which misses; AlN alloys' sound speed, 6% on 5 values (mark 7%) and 20% on 3 changes with doping (mark 50%); AlN alloys' static permittivity, 19% on 8 values (mark 20%); wurtzites' optical permittivity, 12% on 11 values (mark 10%) and 37% on 5 changes with doping (mark 50%), which misses.", "For AlN and its alloys alone, the sizes were off by these amounts: static permittivity −35 to +15% (9 values); constants e −13 to +24% (14 values); constants d −22 to +28% (9 values); coupling −4 to +94% (7 values); stiffness −16 to +14% (19 values); optical permittivity −6 to −3% (3 values).", "Most alloys' measured values are films' or resonators', and laboratories differ by up to about half, so that error may not all be the method's. Strained films, GaN's piezoelectric constants and hosts other than AlN, GaN and ZnO weren't checked against measurements.", "Against denser k-meshes, in three alloys, the semilocal permittivities, stiffnesses and e33 moved by 0.2% at most, and the shears' e by under 2%.", "In 8 polar cells VASP, along our DFT code's patterns of shifts, differed on average by 12.6% in the ions' part of ε33, 1.2% in e33 and 0.3% in C33.", "In 12 nitride alloys, the standard deviation between two or three quasi-random arrangements was 0 to 8% in e33, 1 to 12% in d33f and 0 to 5% in ε33."], "phases": {"wurtzite": {"static_permittivity_33": {"r²SCAN+rVV10": 9.65, "r²SCAN": 9.67, "PBEsol": 10.34, "LDA": 10.07, "HSE06": 9.64}, "static_permittivity_11": {"r²SCAN+rVV10": 8.08, "r²SCAN": 8.1, "PBEsol": 8.61, "LDA": 8.41, "HSE06": 8.04}, "optical_permittivity_33": {"r²SCAN+rVV10": 4.59, "r²SCAN": 4.57, "PBEsol": 5.0, "LDA": 4.9, "HSE06": 4.51}, "optical_permittivity_11": {"r²SCAN+rVV10": 4.38, "r²SCAN": 4.37, "PBEsol": 4.75, "LDA": 4.66, "HSE06": 4.31}, "e33_C_per_m2": {"r²SCAN+rVV10": 1.54, "r²SCAN": 1.49, "PBEsol": 1.62, "LDA": 1.68, "HSE06": 1.56}, "e31_C_per_m2": {"r²SCAN+rVV10": -0.59, "r²SCAN": -0.57, "PBEsol": -0.63, "LDA": -0.66, "HSE06": -0.6}, "e15_C_per_m2": {"r²SCAN+rVV10": -0.29, "r²SCAN": -0.28, "PBEsol": -0.32, "LDA": -0.34, "HSE06": -0.3}, "d33_pm_per_V": {"r²SCAN+rVV10": 5.2, "r²SCAN": 5.0, "PBEsol": 6.1, "LDA": 6.0, "HSE06": 5.3}, "d31_pm_per_V": {"r²SCAN+rVV10": -2.1, "r²SCAN": -2.0, "PBEsol": -2.5, "LDA": -2.5, "HSE06": -2.1}, "d15_pm_per_V": {"r²SCAN+rVV10": -2.4, "r²SCAN": -2.2, "PBEsol": -2.9, "LDA": -2.9, "HSE06": -2.4}, "d33f_pm_per_V": {"r²SCAN+rVV10": 4.02, "r²SCAN": 3.89, "PBEsol": 4.61, "LDA": 4.56, "HSE06": 4.12}, "e31f_C_per_m2": {"r²SCAN+rVV10": -1.02, "r²SCAN": -0.97, "PBEsol": -1.12, "LDA": -1.17, "HSE06": -1.04}, "thickness_coupling_kt2_percent": {"r²SCAN+rVV10": 6.7, "r²SCAN": 6.3, "PBEsol": 7.6, "LDA": 7.9, "HSE06": 7.0}, "C33_GPa": {"r²SCAN+rVV10": 383, "r²SCAN": 382, "PBEsol": 352, "LDA": 369, "HSE06": 379}, "C11_GPa": {"r²SCAN+rVV10": 412, "r²SCAN": 410, "PBEsol": 381, "LDA": 399, "HSE06": 410}, "C12_GPa": {"r²SCAN+rVV10": 139, "r²SCAN": 136, "PBEsol": 135, "LDA": 142, "HSE06": 140}, "C13_GPa": {"r²SCAN+rVV10": 106, "r²SCAN": 103, "PBEsol": 105, "LDA": 111, "HSE06": 108}, "C44_GPa": {"r²SCAN+rVV10": 124, "r²SCAN": 124, "PBEsol": 112, "LDA": 117, "HSE06": 124}, "sound_speed_along_c_km_per_s": {"r²SCAN+rVV10": 11.19, "r²SCAN": 11.18, "PBEsol": 10.83, "LDA": 10.98, "HSE06": 11.16}, "gap_eV": {"r²SCAN+rVV10": 4.22, "r²SCAN": 4.23, "PBEsol": 3.56, "LDA": 3.82, "HSE06": 4.92}, "lattice_constants_A": {"r²SCAN+rVV10": [3.104, 4.974], "r²SCAN": [3.107, 4.981], "PBEsol": [3.113, 4.984], "LDA": [3.089, 4.946], "HSE06": [3.105, 4.969]}, "what_explains_them_in_r²SCAN+rVV10": {"c_over_a": 1.603, "mean_u": 0.3818, "least_and_most_buckling_of_a_column_A": [0.54, 0.65], "volume_per_cation_site_A3": 20.75, "density_g_per_cm3": 3.274, "by_element": {"Al": {"coordination": 4.0, "bond_A": 1.897, "bader_charge_e": 2.49, "born_charge_11_33_e": [2.54, 2.71], "shift_against_N_pm_per_MV_per_cm": 0.21, "shift_against_N_pm_per_percent_of_strain": 0.92}, "Si": {"coordination": 4.0, "bond_A": 1.802, "bader_charge_e": 3.08, "born_charge_11_33_e": [2.92, 2.98], "shift_against_N_pm_per_MV_per_cm": 0.15, "shift_against_N_pm_per_percent_of_strain": 0.34}, "N": {"coordination": 4.0, "bond_A": 1.886, "bader_charge_e": -2.5, "born_charge_11_33_e": [-2.57, -2.74]}, "C": {"coordination": 3.8, "bond_A": 1.883, "bader_charge_e": -3.04, "born_charge_11_33_e": [-2.58, -2.71], "shift_against_N_pm_per_MV_per_cm": -0.04, "shift_against_N_pm_per_percent_of_strain": -0.66}}, "largest_shear_stress_that_the_held_shape_leaves_GPa": 0.2, "vacancies'_and_guest_anions'_sites": [{"what": "C", "bonded_sites": ["Al", "Al", "Al", "Si"], "nearest_dopant_A": 1.9}, {"what": "C", "bonded_sites": ["Al", "Al", "Al", "Si"], "nearest_dopant_A": 1.9}, {"what": "C", "bonded_sites": ["Al", "Al", "Si", "Si"], "nearest_dopant_A": 1.9}, {"what": "C", "bonded_sites": ["Al", "Al", "Al", "Si"], "nearest_dopant_A": 1.9}], "effective_polar_frequency_11_33_per_cm": [683, 620], "ions'_part_of_the_permittivity_33": {"linear": 5.06, "between fields of ±1 MV/cm": 5.06}, "with_the_ions_clamped": {"e33_C_per_m2": -0.45, "C33_GPa": 478}, "ions'_part_of_e33_C_per_m2": {"linear": 1.99, "between strains of ±0.5%": 1.99}}}}, "changes": {"from": "AlN, stress-free", "the wurtzite phase's static permittivity along c": {"r²SCAN+rVV10": 0.5, "r²SCAN": 0.5, "PBEsol": 0.55, "LDA": 0.54, "HSE06": 0.49, "methods_agree_on_the_sign": "yes"}, "the wurtzite phase's e33, in C/m²": {"r²SCAN+rVV10": 0.03, "r²SCAN": 0.03, "PBEsol": 0.03, "LDA": 0.04, "HSE06": 0.03, "methods_agree_on_the_sign": "yes"}, "the wurtzite phase's d33 with its plane clamped, in pm/V": {"r²SCAN+rVV10": 0.1, "r²SCAN": 0.08, "PBEsol": 0.13, "LDA": 0.13, "HSE06": 0.1, "methods_agree_on_the_sign": "yes"}, "the wurtzite phase's thickness coupling kt², in %": {"r²SCAN+rVV10": -0.1, "r²SCAN": -0.1, "PBEsol": 0.0, "LDA": 0.0, "HSE06": -0.1, "methods_agree_on_the_sign": "too close to tell"}, "the wurtzite phase's C33, in GPa": {"r²SCAN+rVV10": -1, "r²SCAN": -2, "PBEsol": -2, "LDA": -2, "HSE06": -2, "methods_agree_on_the_sign": "too close to tell"}}, "r²SCAN+rVV10_structure_of_the_wurtzite_phase": {"cell_A": [[9.312, 0.0, 0.0], [0.0, 10.752, 0.0], [0.0, 0.0, 9.949]], "fractional_positions": {"Al": "0.0002 0.9986 0.9994; 0.1664 0.2492 0.0017; 0.0001 0.1640 0.2504; 0.1686 0.4156 0.2477; 0.0010 0.0004 0.5015; 0.1667 0.2476 0.5017; 0.9991 0.1653 0.7523; 0.1650 0.4148 0.7517; 0.9993 0.4994 0.0018; 0.1668 0.7502 0.9985; 0.9998 0.6652 0.2502; 0.1691 0.9156 0.2502; 0.0015 0.5005 0.5017; 0.1671 0.7473 0.5026; 0.9993 0.6659 0.7520; 0.1657 0.9164 0.7446; 0.3337 0.9996 0.9982; 0.5004 0.2498 0.9998; 0.3337 0.1650 0.2492; 0.4977 0.4194 0.2470; 0.5006 0.2512 0.5013; 0.3330 0.1702 0.7508; 0.3324 0.5009 0.9955; 0.5010 0.7504 0.0028; 0.3324 0.6635 0.2469; 0.4989 0.9210 0.2507; 0.4963 0.7508 0.4923; 0.3350 0.6677 0.7498; 0.5022 0.9170 0.7479; 0.6656 0.9998 0.0017; 0.8341 0.2508 0.0018; 0.6675 0.1702 0.2497; 0.8358 0.4166 0.2519; 0.6675 0.0036 0.5015; 0.8347 0.2506 0.5018; 0.6696 0.1672 0.7531; 0.8333 0.4155 0.7499; 0.6684 0.5025 0.0007; 0.8298 0.7482 0.0008; 0.8314 0.9176 0.2504; 0.6654 0.4996 0.4924; 0.8354 0.7514 0.4995; 0.6634 0.6671 0.7467; 0.8323 0.9155 0.7515", "Si": "0.3330 0.0001 0.5026; 0.5008 0.4171 0.7490; 0.3341 0.4971 0.5035; 0.6650 0.6667 0.2513", "N": "0.9994 0.9977 0.1896; 0.1671 0.2482 0.1935; 0.9998 0.1686 0.4413; 0.1767 0.4182 0.4427; 0.9969 0.0001 0.6934; 0.1649 0.2477 0.6909; 0.0000 0.1663 0.9424; 0.1651 0.4151 0.9419; 0.0034 0.4985 0.1927; 0.1644 0.7485 0.1888; 0.9999 0.6653 0.4410; 0.9986 0.4995 0.6912; 0.1660 0.7480 0.6935; 0.9980 0.6663 0.9427; 0.1676 0.9172 0.9367; 0.3334 0.0024 0.1866; 0.4984 0.2511 0.1907; 0.3367 0.1601 0.4458; 0.4888 0.4182 0.4412; 0.3369 0.0044 0.6838; 0.5035 0.2576 0.6941; 0.3337 0.1675 0.9394; 0.5017 0.4158 0.9286; 0.3305 0.4970 0.1852; 0.3311 0.6520 0.4430; 0.4937 0.9262 0.4470; 0.4998 0.7526 0.6841; 0.3339 0.6676 0.9396; 0.4999 0.9178 0.9370; 0.6669 0.0044 0.1926; 0.8358 0.2496 0.1919; 0.6662 0.1705 0.4419; 0.8359 0.4162 0.4449; 0.6674 0.0024 0.6913; 0.8339 0.2495 0.6919; 0.6671 0.1671 0.9423; 0.8336 0.4163 0.9389; 0.8272 0.7474 0.1956; 0.6681 0.6687 0.4370; 0.8311 0.9183 0.4413; 0.6594 0.4944 0.6891; 0.8322 0.7485 0.6894; 0.6657 0.6670 0.9342; 0.8319 0.9153 0.9425", "C": "0.1772 0.9189 0.4462; 0.5065 0.7503 0.1998; 0.3411 0.4944 0.6868; 0.6686 0.5065 0.1963"}}, "run_times": ["one phase's search with PET-MAD, and its r²SCAN+rVV10 relaxations in our DFT code, 2 runs (96 atoms): 414 to 965 s each on 8 vCPUs (AMD EPYC, Intel Xeon).", "r²SCAN+rVV10 relaxations and responses to fields and strains, for 1 phase, in our DFT code (96 atoms): 2,747 s on 16 vCPUs (Intel Xeon).", "the phases relaxed again in r²SCAN, in our DFT code, with steps from PET-MAD (96 atoms): 52 s on 8 vCPUs (Intel Xeon).", "r²SCAN relaxations and responses to fields and strains, for 1 phase, in our DFT code (96 atoms): 289 s on 16 vCPUs (AMD EPYC).", "the phases relaxed again in PBEsol, in our DFT code, with steps from PET-MAD (96 atoms): 42 s on 8 vCPUs (Intel Xeon).", "PBEsol relaxations and responses to fields and strains, for 1 phase, in our DFT code (96 atoms): 531 s on 16 vCPUs (AMD EPYC 9755).", "the phases relaxed again in LDA, in our DFT code, with steps from PET-MAD (96 atoms): 28 s on 8 vCPUs (Intel Xeon).", "LDA relaxations and responses to fields and strains, for 1 phase, in our DFT code (96 atoms): 395 s on 16 vCPUs (Intel Xeon 6975P-C).", "HSE06 relaxations and responses to fields and strains, for 1 phase, in our DFT code (96 atoms): 3,039 s on 16 vCPUs (AMD EPYC)."]}